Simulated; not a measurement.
{"formula": "Ba2VOF6", "space_group": "Cc", "property": "dielectric response", "method": {"name": "r²SCAN+U (U = 1 eV on V) finite displacements for the vibrations and the Born charges, by forces and Berry phases, and HSE06 perturbation theory for the electronic permittivity, at 0 K, in its magnetic order", "program": "dft", "known_error": "In our tests of this method on magnetic insulators in which HSE06 gave a value, most of them with a U, the electronic permittivity was typically 5% from the measured one (12 crystals, whose mean errors reached 10%), and the static one typically 7% (15, many measured at room temperature, whose mean errors reached 21%)."}, "notes": ["Perturbation theory here doesn't take r²SCAN with spin, so the electronic permittivity is HSE06's, on the same structure.", "The indices and the reflectance, at normal incidence, hold well below the gap and above the vibrations, and the polarisability is by Clausius and Mossotti's relation. A single permittivity is a mean over directions, and the single index and the reflectance follow from the mean electronic permittivity. The principal indices are listed lowest first, and the birefringence is their spread.", "Tensors have x along a and y in the plane of a and b, and a Born tensor is that of the atom at its site's listed position, with a row for each direction of the field. An element's sites are numbered in the structure's order.", "The listed frequencies are harmonic, at Γ and transverse, with each degenerate set given once. Stability away from Γ wasn't calculated.", "The static permittivity is for a cell that keeps its shape, so it leaves out any part from a piezoelectric strain.", "The remaining notes are on the crystal's structure and ground state.", "In our tests on five chlorides and bromides, the gap in r²SCAN with a U was up to 1.5 eV too narrow. We have tested no fluoride, whose gap may be several eV too narrow.", "r²SCAN+U can choose the wrong magnetic order, or give one to a crystal that really has none.", "A U can give moments to a compound with one d electron that really has none, as it does the metal SrVO₃, and VO₂, whose ions really pair."], "caution": "The crystal's structure or ground state is in some doubt; see the notes after the results.", "structure": {"cell": {"a": 11.385, "b": 9.262, "c": 7.188, "beta": 126.37}, "sites": [["Ba", "4a", 0, 0.1222, 0], ["Ba", "4a", 0.1999, 0.3298, 0.657], ["V", "4a", 0.373, 0.0089, 0.5729], ["O", "4a", 0.3693, 0.0583, 0.7896], ["F", "4a", 0.0551, 0.4092, 0.173], ["F", "4a", 0.1864, 0.0867, 0.8867], ["F", "4a", 0.2799, 0.1827, 0.3917], ["F", "4a", 0.3153, 0.46, 0.0501], ["F", "4a", 0.4699, 0.1702, 0.1962], ["F", "4a", 0.4997, 0.3513, 0.8714]], "relaxed_in": "r²SCAN+U (U = 1 eV on V)", "starting_structure": "a guess, made by putting other elements into another crystal's structure, and relaxing or resizing it with learned potentials"}, "values": {"static_permittivity": 10.1, "electronic_permittivity": 2.6, "ionic_permittivity": 7.54, "refractive_index": 1.61, "principal_refractive_indices": [1.571, 1.575, 1.688], "birefringence": 0.117, "reflectance_below_the_gap": 0.055, "electronic_polarisability_Å3_per_formula_unit": 12.7, "static_permittivity_tensor": [[10.2, 0, 0.1], [0, 9.31, 0], [0.1, 0, 10.9]], "electronic_permittivity_tensor": [[2.61, 0, -0.19], [0, 2.48, 0], [-0.19, 0, 2.71]], "born_charges_e": [{"site": "Ba1", "mean": 2.71, "tensor": [[2.62, -0.24, -0.18], [-0.16, 2.76, 0.06], [-0.16, 0.11, 2.75]]}, {"site": "Ba2", "mean": 2.69, "tensor": [[2.72, -0.05, 0.16], [-0.05, 2.69, 0.15], [0.14, 0.19, 2.67]]}, {"site": "V", "mean": 4.11, "tensor": [[4.22, -0.58, -1.08], [-0.06, 3.35, 0.01], [-1.08, 0.63, 4.76]]}, {"site": "O", "mean": -2.0, "tensor": [[-2.06, 0.21, 1.57], [0.17, -1.02, -0.13], [1.54, -0.17, -2.91]]}, {"site": "F1", "mean": -1.18, "tensor": [[-1.49, 0.28, -0.23], [0.26, -1.08, 0.15], [-0.15, 0.16, -0.97]]}, {"site": "F2", "mean": -1.24, "tensor": [[-1.51, 0.25, -0.19], [0.32, -1.01, 0.28], [-0.25, 0.36, -1.21]]}, {"site": "F3", "mean": -1.21, "tensor": [[-0.98, 0.09, -0.09], [0.08, -1.45, 0.28], [-0.12, 0.31, -1.22]]}, {"site": "F4", "mean": -1.33, "tensor": [[-1.2, 0.08, 0.1], [0.11, -1.23, -0.19], [0.12, -0.17, -1.56]]}, {"site": "F5", "mean": -1.22, "tensor": [[-1.06, -0.36, 0.02], [-0.28, -1.61, -0.52], [0.07, -0.39, -0.98]]}, {"site": "F6", "mean": -1.33, "tensor": [[-1.26, 0.16, -0.08], [0.14, -1.4, 0.08], [-0.11, 0.06, -1.32]]}], "infrared_active_frequencies_cm-1": [68, 71, 81, 84, 93, 95, 99, 100, 111, 112, 113, 124, 131, 136, 136, 138, 146, 148, 156, 159, 165, 171, 184, 190, 202, 204, 206, 207, 214, 219, 220, 228, 231, 232, 251, 256, 279, 284, 292, 300, 306, 328, 337, 354, 360, 364, 375, 419, 446, 493, 510, 514, 523, 535, 539, 807, 993], "permittivity_that_each_adds": [0.01, 0.49, 0.67, 0.01, 0.05, 0.08, 0.19, 0.05, 0.97, 0.11, 0.78, 0.04, 0.03, 0.37, 0.17, 0.18, 0.22, 0.05, 0.01, 0.08, 0.0, 0.03, 0.02, 0.47, 0.23, 0.02, 0.16, 0.15, 0.03, 0.13, 0.29, 0.2, 0.04, 0.02, 0.04, 0.03, 0.01, 0.13, 0.18, 0.0, 0.0, 0.06, 0.0, 0.01, 0.0, 0.01, 0.01, 0.0, 0.02, 0.12, 0.0, 0.14, 0.06, 0.07, 0.04, 0.23, 0.0], "other_optical_frequencies_cm-1": [], "highest_polar_longitudinal_frequency_cm-1": 995}, "ground_state": {"method": "r²SCAN+U", "program": "dft", "energy_above_hull_meV_per_atom": 0, "magnetic_order": "ferromagnetic", "kind_of_order_is_decided_in_this_method": false}, "notes_on_the_results": {"notes": ["Of the 7.54 that the ions add to the mean permittivity, 0.97 comes from the vibration at 111 cm⁻¹ (kinetic energy 42% Ba, 39% F and 12% V), 0.78 from that at 113 cm⁻¹ (37% Ba, 30% F, 19% V and 13% O) and 0.67 from that at 81 cm⁻¹ (47% Ba, 34% F and 13% V). The lowest vibration that adds 0.1 or more is at 71 cm⁻¹ (82% Ba and 12% F), and adds 0.49. The polar vibrations' mean frequency, weighted by what each adds and taken over inverse squares, is 123 cm⁻¹.", "The lowest optical vibration's kinetic energy is 83% Ba and 13% F, and the highest one's 80% O and 19% V.", "For comparison, the crystal was relaxed again and calculated wholly in PBEsol, with a U of 2.4 eV on V. Its volume there is 2.0% smaller. Its gap on the k-mesh is then 1.66 eV. That gives a mean electronic permittivity of 2.93 and a static one of 11.9, with the lowest vibration at 64 cm⁻¹. That relaxation, and any run in PBEsol with phonons or Berry phases, count in this record's times, but not in its values.", "The remaining notes are on the crystal's structure and ground state.", "The magnetic order is undecided, since the lowest states are too close to rank with confidence."]}, "run_times": {"this_property": ["r²SCAN+U finite-difference Γ-point phonons with their ground state (20 atoms, 45 k-points, spin-polarised): 8.3 min on 16 vCPUs (AMD EPYC).", "r²SCAN+U single point with Berry-phase polarisation, 61 runs (20 atoms, 4×4×4 k-mesh, spin-polarised): 14 to 31 s each on 16 vCPUs, summing to 25 min.", "HSE06 single point (20 atoms, 18 k-points, spin-polarised): 3.2 min on 16 vCPUs (AMD EPYC).", "HSE06 DFPT permittivity and Born charges with their ground state (20 atoms, 18 k-points, further k-points of its own for the field's response, spin-polarised): 4.5 min on 32 vCPUs (AMD EPYC).", "PBEsol+U single point, 4 runs (20 atoms, spin-polarised): from 16 s (18 k-points, light settings) to 22 s (32 k-points) on 4 vCPUs (AMD EPYC), summing to 75 s.", "PBEsol+U single point (20 atoms, 140 k-points, spin-polarised): 25 s on 16 vCPUs (AMD EPYC).", "PBEsol+U search for the lowest filling of the orbitals, 2 runs (20 atoms, 2×2×2 k-mesh, spin-polarised, light settings): 10 to 20 s each on 4 vCPUs (AMD EPYC).", "PBEsol+U relaxation (20 atoms, 32 k-points, spin-polarised, 7 steps): 20 s on 16 vCPUs (AMD EPYC).", "PBEsol+U single point with band energies, 2 runs (20 atoms, 140 k-points, spin-polarised): 25 s (bands at 13 k-points) and 37 s (bands at 77 k-points) on 16 vCPUs (AMD EPYC).", "PBEsol+U DFPT Γ-point phonons, permittivity and Born charges with their ground state (20 atoms, 60 k-points, further k-points of its own for the field's response, spin-polarised): 2.9 min on 16 vCPUs (AMD EPYC).", "Together these used 14 vCPU-hours."]}}